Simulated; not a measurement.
{"formula": "TlUCl5", "space_group": "C2/c", "property": "Bader charges", "method": {"name": "r²SCAN+U (U = 1 eV on uranium), with Bader's analysis of the density", "program": "our DFT code", "known_error": "In our tests on over 100 crystals, our DFT code's and VASP's mean charges of an element differed by 0.01 e in the median, and by about 0.3 e at most, in perchlorates, where our DFT code's match a calculation with all the electrons."}, "notes": ["Sites are numbered by element in the order of the structure's list, and are given only where an element's atoms differ by 0.05 e or more.", "A Bader charge is not an oxidation state: in a salt it's usually smaller, and in an alloy it also counts how the atoms share the space.", "Our own script averages the atoms' charges, and gives any maximum of the density on a bond between two like atoms of a non-metal or metalloid to those atoms.", "The values leave out spin–orbit coupling.", "The remaining notes are on the crystal's structure and ground state.", "The ground state's moments on uranium are the spins alone, without the orbital moments that spin–orbit coupling brings. The real moments on uranium, and their order, may be quite different, or they may vanish.", "In our tests on UO₂, CeO₂ and CeF₃, the gap in r²SCAN+U was about 1 to 3 eV too narrow (against the measured gaps in Chen and Kaltsoyannis, J. Phys. Chem. C 126, 11426, 2022; Lukens et al., Chemical Science, 2023; and Itoh et al., Journal of Luminescence, 2009).", "With spin–orbit coupling a gap in r²SCAN+U is usually too narrow, so it needn't be nearer the real one than the gap without.", "r²SCAN+U can choose the wrong magnetic order, or give one to a crystal that really has none."], "values": {"mean_charges_e": {"Tl": 0.82, "U": 2.43, "Cl": -0.65}, "charges_of_unlike_sites_e": {"Cl1": -0.7, "Cl2": -0.65, "Cl3": -0.63}, "mean_basin_volumes_Å3": {"Tl": 33.7, "U": 19.2, "Cl": 34.6}}, "structure": {"cell": {"a": 11.925, "b": 8.185, "c": 10.807, "beta": 113.46}, "sites": [["Tl", "4e", 0, 0.4752, 0.25], ["U", "4a", 0, 0, 0], ["Cl", "4e", 0, 0.0681, 0.25], ["Cl", "8f", 0.0897, 0.2927, 1.0117], ["Cl", "8f", 0.2147, 0.1222, 0.6213]], "relaxed_in": "r²SCAN+U (U = 1 eV on uranium)", "starting_structure": "a calculated one from the Alexandria database"}, "ground_state": {"method": "r²SCAN+U", "program": "our DFT code", "energy_above_hull_meV_per_atom": 32, "magnetic_order": "antiferromagnetic"}, "notes_on_the_results": {"notes": ["The basins leave out 7% of the cell, where the density is under 0.001 electrons per bohr³."]}, "run_times": {"this_property": ["Our DFT code, r²SCAN+U single point with Bader charges (14 atoms, 75 k-points, spin-polarised): 1.9 min on 16 vCPUs (Intel Xeon)."]}}